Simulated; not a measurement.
{"step": "Hf(CH3NCH2)(N(CH3)2)2(Cp)* → Hf(N(CH3)2)2(Cp)* + CH3NCH2*", "abbreviations": {"Cp": "cyclopentadienyl, C5H5"}, "face": "HfN(100)", "about": "Part of a network of reactions for the thermal atomic layer deposition of HfN on itself. The slab was cut from the crystal at rev-vdW-DF2's lattice (a = 4.529 Å), and is 6.9 Å thick, with its lowest 50% of atoms held and Hf and N outermost. In rev-vdW-DF2 it had the lowest surface energy of 6 endings with the film's own formula, of 6 low-index faces that aren't polar, each in its smallest cell. In rev-vdW-DF2's tests of this slab with Cl, CO and an adatom, a finer k-mesh than the energies' moved an energy of adsorption by up to 0.02 eV (1.1%), a wider cell (where the site was the same) by 0.01 eV (0.6%), and more held layers by 0.07 eV (3.0%), where the percentages are of those energies' mean size. Its low work function can bring the program's warning of density in the vacuum, but 7.5 Å more vacuum moved the energies of NH₃, NH₂ and Br by at most 0.001 eV (0.1% of their binding). Vibrations are taken on a rigid slab, so by the reduced mass the stretch of a bond to one of its N, other than H's, can be a quarter or more too low.", "method": "Plane-wave PAW DFT in our DFT code. rev-vdW-DF2 made the structures and vibrations, from starts that learned potentials proposed, and r²SCAN+rVV10, optB88-vdW and RPBE are single points on those structures. optB88-vdW is close kin to rev-vdW-DF2, so their agreement shows little, and RPBE has no dispersion, so it binds large fragments too weakly. A star marks what is adsorbed. Each fragment is alone in its cell on a clean face, where a film that grows is crowded and rough. Energies are electronic, with no zero-point energy unless they say so. The slab is Hf60N60, with its lowest 60 atoms held, in a cell of 1.54 nm² by 25 Å, with a dipole correction. Its k-mesh is 2×2 shifted for structures and 3×3 shifted for energies, which are extrapolated from a Gaussian smearing of 0.2 eV. Each energy had a search for lower electronic states. rev-vdW-DF2's also tested for a magnet, and the other methods have spin only where it found one. Wavenumbers are with the slab held still, so by the reduced mass the stretch of a bond to one of its atoms is too low, by up to about half where that atom is much the lighter. Reactants and products are each at their lowest found, and apart, from runs that aren't among those timed here. Atoms count as bonded within 1.22 times the sum of their covalent radii plus 0.1 Å, and hollows of different stacking aren't told apart.", "search": "The learned potential PET-MAD began 18 scans and 40 guesses with the bonds half made, and refined the lowest, which it also tried at 24 other places. Another learned potential climbed from 32 copies of the lowest tops. DFT tried 1 of the lowest paths, and a lower one may exist. Moves between sites and conformers are taken to be faster than the step. One calculator jumped between all these structures, which is the likely cause of any warning on its trajectory's energy.", "known_errors": ["Against 15 barriers of small molecules on Ru, Rh, Ir and NiAl, derived from measurements (three are those of functionals that match molecular beams, one of them RPBE), the mean absolute error was 0.41 eV (46% of the mean size) in rev-vdW-DF2, 0.50 (55%) in r²SCAN+rVV10, 0.35 (39%) in optB88-vdW and 0.16 (18%) in RPBE. On average rev-vdW-DF2 put the 7 from the gas 0.56 eV (77%) too low, the 5 splittings on the surface 0.29 eV (31%) too low and the 3 recombinations 0.28 eV (22%) too high. In rev-vdW-DF2, 29 differences between them of over 0.2 eV (0.87 on average) were 58% off, and 86% had the right sign. So rev-vdW-DF2 missed our pass mark (0.2 eV and 25%, with differences under 50% off and 85% right in sign). RPBE met it. Trends between faces are barely tested. No measured case had a halogen, a precursor or a large ligand, or was on Mo or a silicide.", "In all 26 whole reactions that were checked against tabulated enthalpies (of metal halides, carbonyls and RuO₄), all four methods put the way from the gaseous precursor to the film too far uphill, by a mean 1.6 to 1.9 eV a molecule (47% to 57% of the mean size). Their spread doesn't show this error, and how it's shared among the steps is unknown.", "A random 162 steps were searched again on PET-MAD alone, about three times as hard and from another seed. In rev-vdW-DF2 its top was over 0.1 eV lower (about 14% of a typical barrier) in 24, and that much higher in 11. Only 10 of the lower ones were converged saddles that lead to the products, and those were at most 0.5 eV lower.", "As a test of the program alone, VASP made r²SCAN+rVV10 single points on the same structures for 1099 steps of smaller fragments without spin. Its barriers differed from our DFT code's by a mean 0.004 eV (0.6% of their mean size), and by at most 0.03."], "outcome": "On the lowest proposed path DFT couldn't converge this step's saddle, so the barrier is only an estimate, which may be too high or too low. The top is no stationary point: DFT relaxed it with its reacting coordinates held where PET-MAD's path was highest, and with springs on any other bond within the adsorbate that was about to part. ", "reaction_energy_eV": {"rev-vdW-DF2": 0.05, "r²SCAN+rVV10": -0.01, "optB88-vdW": 0.0, "RPBE": -0.28, "range": "0.33 eV, of values near zero (0.06 eV without RPBE)", "signs": "differ, but only by RPBE's"}, "in_rev-vdW-DF2": {"apart": {"Hf(CH3NCH2)(N(CH3)2)2(Cp)*": "Hf to 4 Hf and 1 N; C to 1 Hf (×2); N to 1 Hf (×2)", "Hf(N(CH3)2)2(Cp)*": "Hf to 4 Hf and 1 N; N to 1 Hf (×2)", "CH3NCH2*": "C to 1 Hf; N to 1 Hf"}, "at_the_top": {"bonds_to_the_slab_Å": {"Hf1–N(s)": [2.33], "Hf1–Hf(s)": [3.29, 3.3, 3.47, 3.51], "C2–Hf(s)": [2.42], "N5–Hf(s)": [2.17], "N14–Hf(s)": [2.29], "N23–Hf(s)": [2.28]}, "own_bonds_Å": {"Hf1–N5": 2.68, "C2–N5": 1.52, "N5–C6": 1.46, "Hf1–N14": 2.44, "C10–N14": 1.47, "N14–C15": 1.48, "Hf1–N23": 2.34, "C19–N23": 1.47, "N23–C24": 1.47, "Hf1–C28": 2.53, "Hf1–C30": 2.52, "C28–C30": 1.42, "Hf1–C32": 2.58, "C30–C32": 1.43, "Hf1–C34": 2.6, "C32–C34": 1.41, "Hf1–C36": 2.57, "C28–C36": 1.42, "C34–C36": 1.42}, "bader_charge_e": -1.25, "bader_charges_e": {"Hf1": 1.88, "C2": -0.14, "N5": -1.16, "C6": 0.32, "C10": 0.33, "N14": -1.18, "C15": 0.3, "C19": 0.29, "N23": -1.2, "C24": 0.29, "C28": -0.13, "C30": -0.19, "C32": -0.13, "C34": -0.14, "C36": -0.16}, "work_function_eV": {"clean": 2.87, "with_it": 2.88}, "d_band_centre_of_the_bonded_atoms_when_clean_eV": 1.44, "largest_move_of_a_slab_atom_Å": 0.21}}, "notes": ["Whatever has over nine atoms other than H is in a wider cell than the rest. Each energy is taken against its own cell's clean slab."], "run_times": ["a search for a fragment's poses with the learned potential PET-MAD (157 atoms): 1,376 s on 16 vCPUs (Intel Xeon).", "a search for a step's saddles with the learned potential PET-MAD (157 atoms): 4,917 s on 16 vCPUs (Intel Xeon).", "rev-vdW-DF2 search for a saddle and its ends in our DFT code, with the learned potential PET-MAD choosing the steps (157 atoms): 15,056 s on 16 vCPUs (Intel Xeon).", "rev-vdW-DF2 relaxation of a slab in our DFT code (120 atoms): 125 s on 16 vCPUs (AMD EPYC).", "a run of our DFT code that needed more memory, 2 runs (120 to 157 atoms): 274 to 1,107 s each on 16 vCPUs (Intel Xeon).", "rev-vdW-DF2 single point on a slab in our DFT code, with a search for lower electronic states, 2 runs (120 to 157 atoms): 755 to 928 s each on 32 vCPUs (AMD EPYC).", "r²SCAN+rVV10 single point on a slab in our DFT code, with a search for lower electronic states, 2 runs (120 to 157 atoms): 703 to 899 s each on 16 vCPUs (Intel Xeon).", "optB88-vdW single point on a slab in our DFT code, with a search for lower electronic states, 2 runs (120 to 157 atoms): 219 to 558 s each on 16 vCPUs (AMD EPYC, Intel Xeon).", "RPBE single point on a slab in our DFT code, with a search for lower electronic states, 2 runs (120 to 157 atoms): 162 to 685 s each on 16 vCPUs (AMD EPYC, Intel Xeon).", "rev-vdW-DF2 single point on a slab in our DFT code, with a search for lower electronic states (120 atoms): 70 s on 16 vCPUs (AMD EPYC).", "searches for saddles and their ends with a learned potential, and not DFT (157 atoms): 45 s on one shared H100.", "rev-vdW-DF2 force constants of an adsorbate by finite differences in our DFT code, 7 runs (157 atoms): 1,197 to 2,891 s each on 16 vCPUs (AMD EPYC, Intel Xeon)."]}